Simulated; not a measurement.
{"formula": "La3Ge6N11", "space_group": "P4bm", "property": "large polarons", "method": {"name": "r²SCAN, by Fröhlich's model and Feynman's solution of it, from the band masses, the Born charges and the vibrations at Γ", "program": "dft", "known_error": "In our tests on six simple semiconductors and halides, the electrons' coupling lay within 20% of the value that follows from measurements in five (listed by Devreese, arXiv:cond-mat/0004497) and was half of it in CuCl (whose measured phonon we took from memory), and holes, edges of d or f bands and compounds of Pb, Bi or Po weren't tested."}, "notes": ["Masses are in electron masses, at the polar phonons' energy from each band edge, and α is the Fröhlich coupling. The model leaves out short-range forces, which can trap a carrier whatever its α.", "The remaining notes are on the crystal's structure and ground state.", "The gap in r²SCAN is typically 20 to 30% too narrow, by our tests."], "values": {"electron_frohlich_coupling": null, "electron_polaron_binding_meV": null, "electron_polaron_mass_m_e": null, "hole_frohlich_coupling": 3.01, "hole_polaron_binding_meV": 171, "hole_polaron_mass_m_e": 4.5, "mean_longitudinal_polar_phonon_meV": 55}, "structure": {"cell": {"a": 10.536, "c": 5.115}, "sites": [["La", "2a", 0, 0, 0], ["La", "4c", 0.1797, 0.6797, 0.0108], ["Ge", "4c", 0.3811, 0.8811, 0.063], ["Ge", "8d", 0.079, 0.2084, 0.547], ["N", "2b", 0.5, 0, 0.1143], ["N", "4c", 0.3487, 0.8487, 0.7108], ["N", "8d", 0.0788, 0.2214, 0.1877], ["N", "8d", 0.0804, 0.8177, 0.678]], "relaxed_in": "r²SCAN", "starting_structure": "a guess, made by putting other elements into another crystal's structure, and relaxing or resizing it with learned potentials"}, "ground_state": {"method": "r²SCAN", "program": "dft", "energy_above_hull_meV_per_atom": 0, "magnetic_order": "none"}, "notes_on_the_results": {"notes": ["ε∞ is 5.58 and ε₀ is 17.9, and 1/ε∞ − 1/ε₀, as a mean over directions, is 0.122. The longitudinal polar modes that screen most lie between 20 and 107 meV. One mean stands for them only roughly.", "Electrons, at Z: the conductivity mass is 1.0, and α uses ⟨√m⟩² = 0.97. Summed over the polar modes, α is 2.03, and with a mean phonon of 54 meV the length √(ħ/2mω) is 8.5 Å. The polaron is bound by 113 meV, and its mass is 1.5. None of these numbers for the electrons counts as a value, since in r²SCAN another valley at Γ, or a flat stretch of the band, lies within 0.05 eV of their edge, and the model leaves that out.", "Holes, at Z: the conductivity mass is 2.4, and α uses ⟨√m⟩² = 2.2. Summed over the polar modes, α is 3.01, and with a mean phonon of 54 meV the length √(ħ/2mω) is 5.7 Å. The polaron is bound by 171 meV, and its mass is 4.5. So heavy a carrier, with so short a length, may really be a small polaron, which this model doesn't describe. Another valley at Γ, 0.13 eV further from the gap, is left out.", "Each band within 0.12 eV of an edge is calculated out to 0.4 Å⁻¹ from it, and interpolated smoothly between the calculated directions. The conductivity mass is from the carriers' mean squared speed in those bands, by Boltzmann's weights. Their kT is set to two fifths of the phonons' energy, so that a parabolic band's current would be carried at that energy.", "For the coupling and the range of masses, a band is taken as a parabola in each direction, which understates α and the polaron's mass where it flattens further out. Where it doesn't reach the phonons' energy, the parabola is fitted where it comes nearest to that, and is rough. In the coupling, a split-off band counts by its Boltzmann factor at 300 K, or is left out if it's over 0.04 eV away and flat in some direction. A polaron's mass is the conductivity mass times the factor that Feynman's whole solution gives for the ellipsoid that best fits its band."]}, "run_times": {"this_property": ["r²SCAN DFPT Γ-point phonons, permittivity and Born charges with their ground state (40 atoms, 24 k-points, further k-points of its own for the field's response): 4.6 min on 16 vCPUs (Intel Xeon).", "r²SCAN single point with band energies (40 atoms, 24 k-points, bands at 49 k-points): 66 s on 16 vCPUs (Intel Xeon).", "r²SCAN single point with band energies, 3 runs (40 atoms, 24 k-points, bands at 3 k-points): 40 to 61 s each on 4 vCPUs (Intel Xeon), summing to 2.7 min.", "Together these used 1.7 vCPU-hours."]}}